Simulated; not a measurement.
{"property": "segregation of a dopant, solute or vacancy to a planar fault", "host": "Hf", "host_structure": "hcp", "fault": "I2 stacking fault on (0 0 0 1)", "guest": "Zn on a site of Hf", "series": ["Guests on sites of Hf at the I2 stacking fault on (0 0 0 1) in hcp Hf"], "definition": "A segregation energy is that of the cell with the guest at a site, less that with it at the reference, 11.4 Å from the fault's middle. A negative one means that the fault binds the guest.", "method": "r²SCAN, with plane waves and PAW, in a fixed periodic cell of 120 sites, in which the faults lie 25 Å apart and the guest 11.1 Å from its images. The learned potential PET-MAD, which knows no charge, relaxed 12 starts, with the guest or its neighbours pushed off each site. r²SCAN relaxed every atom, from each ideal site, keeping each start's symmetry. The plane waves faded out smoothly about a cutoff of 360 eV, with Gaussian smearing of 0.2 eV, and energies are taken to zero width. It was relaxed on 3×3×1 k-points, and its energy is on 6×6×2. The DFT code's search for lower electronic states ran on each final structure, on the coarser mesh, and included magnetic ones. PBEsol and RPBE repeated the main sites as single points on r²SCAN's structures, at 300 and 300 eV. The structures were scaled by 0.989 for PBEsol and 1.012 for RPBE, which brings the pure host to that functional's own volume. There is no spin–orbit coupling, and no vibration or temperature. Neighbours are listed out to 3.81 Å, or to 1.22 times the nearest one's distance if that is more.", "known_errors": "No segregation energy has been checked directly. The changes that they imply in an intrinsic fault's energy missed their check against four measured alloys of Cu and Ag, with 5 to 10% of solute: all fell, as measured, but the median error was 75% (8 mJ/m²), and the three of Cu fell too far. Wider or longer cells, or denser k-meshes, moved the energies of ten substitutional solutes in nonmagnetic elemental metals by 0.005 eV (5%) on average, and at most by 0.02. Larger cells weren't tried in compounds. A search with three times the starts and no symmetry changed one of 13 cases drawn at random, none of them an interstitial, by over 0.01 eV. That was Ni in TiN, by 0.06, which can leave its site in several directions. A metal's expansion is an estimate, corrected by the finer mesh's stress and a guessed stiffness, and can differ by 0.05 Å from its relaxed structure's.", "segregation_energy_on_the_site_nearest_the_fault's_middle_eV": {"r2SCAN": -0.188, "PBEsol": -0.183, "RPBE": -0.182}, "agreement": "The methods agree on the sign. They span 0.006, or 3% of their mean size.", "sites": [{"height_ang": -1.28, "segregation_energy_eV": {"r2SCAN": -0.188, "PBEsol": -0.183, "RPBE": -0.182}, "r2SCAN": {"without_the_guest": {"stacking": "cubic", "neighbours_ang": "3 Hf at 3.144, 3 Hf at 3.160, 6 Hf at 3.199"}, "neighbours_ang": "3 Hf at 3.115, 3 Hf at 3.133, 4 Hf at 3.182, 2 Hf at 3.186", "move_off_the_site_ang": 0.03, "segregation_on_the_coarser_mesh_eV": -0.154}}, {"height_ang": -3.83, "segregation_energy_eV": {"r2SCAN": -0.18, "PBEsol": -0.15, "RPBE": -0.146}, "r2SCAN": {"without_the_guest": {"stacking": "hexagonal", "neighbours_ang": "3 Hf at 3.137, 3 Hf at 3.144, 6 Hf at 3.199"}, "neighbours_ang": "3 Hf at 3.074, 3 Hf at 3.114, 6 Hf at 3.177", "move_off_the_site_ang": 0.03, "segregation_on_the_coarser_mesh_eV": -0.156}}, {"height_ang": -8.88, "segregation_energy_eV": {"r2SCAN": 0.014}, "r2SCAN": {"without_the_guest": {"stacking": "hexagonal", "neighbours_ang": "3 Hf at 3.123, 3 Hf at 3.130, 6 Hf at 3.199"}, "neighbours_ang": "3 Hf at 3.078, 3 Hf at 3.087, 6 Hf at 3.159", "move_off_the_site_ang": 0.0, "segregation_on_the_coarser_mesh_eV": 0.014}}, {"height_ang": -11.41, "role": "the reference", "stands_at_eV": 0.0, "r2SCAN": {"without_the_guest": {"stacking": "hexagonal", "neighbours_ang": "3 Hf at 3.125, 3 Hf at 3.130, 6 Hf at 3.199"}, "neighbours_ang": "6 Hf at 3.084, 6 Hf at 3.157", "move_off_the_site_ang": 0.0}}], "change_in_the_fault's_energy_for_each_percent_of_those_sites_mJ_per_m2": {"about": "It's an estimate for dilute guests spread at random, with no segregation. One part sums the energies on the 4 atomic planes of Hf nearest the fault, and is uncertain by about 1.0, from the reference alone. The other is from the fault's own stress, as each per cent changes the lattice by −0.121%, taken as alike along all axes.", "r2SCAN": -14.5, "its_parts": {"from_the_sites": -13.3, "from_the_lattice": -1.2}}, "relaxation_volume_at_the_reference_from_the_cell's_pressure_r2SCAN_ang3": -8.1, "clean_fault_r2SCAN": {"energy_mJ_per_m2": 346, "expansion_along_the_normal_ang": 0.1, "volume_for_each_site_ang3": 22.45}, "perfect_crystal_r2SCAN": {"space_group": "P6_3/mmc (194)", "unstrained_cell_to_which_the_indices_refer": {"a_ang": 3.198, "b_ang": 3.198, "c_ang": 5.047, "alpha": 90.0, "beta": 90.0, "gamma": 120.0}, "bulk_modulus_at_fixed_shape_and_sites_GPa": 110}, "structures_r2SCAN": {"about": "The atoms are those nearest the guest, in Å from it, with z along the fault's normal.", "cell_ang": [[9.596, -5.54, 0.0], [0.0, 11.08, 0.0], [-1.599, -0.923, 25.337]], "at_a_height_of_-1.28_ang": ["Zn 0.000 0.000 0.000", "Hf 0.000 -1.837 2.515", "Hf -1.591 0.919 2.515", "Hf 1.593 0.920 2.515", "Hf -1.566 -0.904 -2.559", "Hf 1.566 -0.904 -2.559", "Hf 0.000 1.808 -2.559", "Hf 1.594 2.753 -0.039", "Hf 3.181 0.004 -0.039", "Hf -1.588 -2.759 -0.041", "Hf -3.183 0.004 -0.041", "Hf 1.587 -2.762 -0.040", "Hf -1.599 2.755 -0.040", "Hf -3.232 -1.866 2.553", "Hf 3.232 -1.865 2.553", "Hf 0.001 3.732 2.553", "Hf 0.000 -3.724 -2.596", "Hf -3.225 1.862 -2.596", "Hf 3.226 1.862 -2.597", "Hf -0.001 -0.001 -5.053", "Hf -1.595 -0.921 5.046", "Hf 1.593 -0.921 5.046", "Hf -0.001 1.840 5.046", "Hf -1.602 -4.590 2.519", "Hf -4.776 0.908 2.519", "Hf 1.603 -4.591 2.519", "Hf -3.175 3.684 2.519", "Hf 3.189 -3.683 -2.564", "Hf 4.784 -0.921 -2.564", "Hf -1.595 4.603 -2.564"], "at_the_reference": ["Zn 0.000 0.000 0.000", "Hf -1.573 -0.908 -2.491", "Hf 1.573 -0.909 -2.491", "Hf 0.000 1.817 -2.491", "Hf 1.575 -0.909 2.491", "Hf 0.000 1.818 2.491", "Hf -1.575 -0.909 2.491", "Hf 1.606 2.716 -0.005", "Hf 3.155 0.033 -0.005", "Hf 1.548 -2.752 -0.005", "Hf -1.610 2.716 -0.005", "Hf -1.550 -2.752 -0.005", "Hf -3.158 0.034 -0.005", "Hf 3.218 1.858 -2.534", "Hf 0.000 -3.716 2.533", "Hf -3.218 1.858 2.533", "Hf 3.218 1.858 2.533", "Hf 0.000 -3.716 -2.535", "Hf -3.218 1.858 -2.535", "Hf -0.001 -0.001 4.980", "Hf -0.001 -0.001 -4.990", "Hf -4.777 -0.909 2.514", "Hf -3.176 -3.683 2.514", "Hf 3.175 -3.683 -2.515", "Hf 4.777 -0.908 -2.514", "Hf -1.602 4.591 -2.515", "Hf 1.602 4.591 -2.514", "Hf 3.176 -3.683 2.514", "Hf -1.602 4.592 2.514", "Hf -0.002 5.518 -0.006"]}, "run_times": ["r²SCAN relaxation of the perfect crystal, in the DFT code (2 atoms): 20 s on 8 vCPUs (AMD EPYC).", "r²SCAN relaxation of a fault, with single points of it and of the perfect crystal, in the DFT code (10 atoms): 717 s on 16 vCPUs (Intel Xeon).", "a search of a guest's sites and forms on the learned potential PET-MAD (120 atoms): 32 s on 16 vCPUs (AMD EPYC).", "r²SCAN runs of the wide cell without a guest, in the DFT code, 2 runs (120 atoms): 345 to 1,050 s each on 16 vCPUs (AMD EPYC 9755, Intel Xeon).", "r²SCAN relaxation and single point of a guest at one site, in the DFT code, 4 runs (120 atoms): 2,221 to 3,061 s each on 16 vCPUs (AMD EPYC, Intel Xeon).", "PBEsol search for the perfect crystal's volume, in the DFT code (2 atoms): 12 s on 8 vCPUs (Intel Xeon).", "PBEsol single points on r²SCAN's structures, in the DFT code, 3 runs (120 atoms): 1,361 to 4,522 s each on 16 vCPUs (AMD EPYC 9755, Intel Xeon).", "RPBE search for the perfect crystal's volume, in the DFT code (2 atoms): 15 s on 8 vCPUs (Intel Xeon).", "RPBE single points on r²SCAN's structures, in the DFT code, 3 runs (120 atoms): 1,299 to 1,518 s each on 16 vCPUs (AMD EPYC 9755, Intel Xeon 6975P-C)."]}